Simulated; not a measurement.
{"defect": "Si in place of Hf", "place": "3.1 Å from the electrode's outer plane at interface 1, in the amorphous HfO₂", "stack": "amorphous HfO₂ between TiN(001) electrodes", "series": ["Si in place of the oxide's cation, in a stack of amorphous HfO₂ between TiN(001) electrodes, by its depth", "Impurities in place of the oxide's cation at interface 1, in a stack of amorphous HfO₂ between TiN(001) electrodes, by the element", "Si in place of the oxide's cation at the interface, for amorphous HfO₂ between electrodes, by the electrode"], "model": "The clean cell has 289 atoms and an area of 116 Å², with sides of 10.8 and 10.8 Å. It repeats the electrode and the oxide with no vacuum, so it's a shorted capacitor with two interfaces, whose outer planes of metal are 18.8 Å apart. The electrode is 5 atomic planes of rock-salt TiN(001). It has r²SCAN's lattice. The oxide has its exact formula, with no further oxygen for the electrode. So thin a glass lies partly in layers along the electrodes. The learned potential PET-MAD melted the oxide and cooled it over 19 ps to its bulk's density, with springs that kept the electrode whole and the layers from mixing. r²SCAN took the lowest of 3 such stacks, tried 14 local disturbances on it (none of the last round lowered it by over 0.06 eV), and relaxed its atoms and period. It is one model, and a real interface has many structures. A barrier comes from a straight line through the oxide's inner potentials, extended towards the metal, though in a glass they can bend. ", "method": "Plane-wave PAW DFT, with waves that fade out about a cutoff of 510 eV and end at 561, a shifted 2×2×1 k-mesh and 0.2 eV of Gaussian smearing, extrapolated to none. The meta-GGA r²SCAN relaxed all the atoms. The screened hybrid HSE06, the meta-GGA LAK and the GGA PBEsol are single points on its structures. Each functional's last run had a search for lower electronic states, and a free spin unless a note says otherwise. A hybrid gives the oxide the widest gap of these, and is the least suited to the metal. The learned potential PET-MAD relaxed 12 starts at this site. r²SCAN relaxed 3 of the resulting forms. Before r²SCAN's lowest form was chosen, another learned potential relaxed 64 distortions of the best so far, and r²SCAN relaxed 3 of the new forms that it gave. The lattice is the clean stack's. Every formation energy includes r²SCAN's step to a 4×4×1 mesh, which is −0.02 eV. The oxide's band edges are its bulk's in the same functional, lined up by the potential at its inner atoms. A glass's lie in the tails of its bands. The cell is neutral, so any charge on the defect comes from the electrodes, whose Fermi level sets it. Every value is for this cell's 8.6 × 10¹³ defects per cm², with no correction to a lone defect. Inside the oxide that density favours smaller charges, lowers a positive defect's levels and raises a negative one's. No value has vibrations or temperature.", "known_errors": "Against 10 measured barriers for electrons, in stacks with stoichiometric interfaces, HSE06 was 1.34 eV off on average (42% of their size), mostly too low. That failed our check, as it did no better between like cases than predicting no change. Against 8 measured barriers for electrons, in stacks with oxidised interfaces, HSE06 was 0.80 eV off on average (25% of their size), mostly too low. That failed our check, as it did no better between like cases than predicting no change. A defect's shift of the barrier had the measured sign in 9 of 9 cases in HSE06, as a median over sites, though 7 of those medians were under 0.1 eV. No formation energy or size of a shift was checked. Where this model's barriers differ from a real gate's, a defect inside the oxide can take another charge there, and its energy differs by about its charge times that. In r²SCAN, doubling the cell's area (at one k-point) lowered the formation energies of charged defects inside the oxide by 0.07 to 0.21 eV in HfO₂ (four cases, averaging 3.5% of their mean size) and by 0.4 to 0.5 eV in SiO₂ (three, 23%). It moved two in amorphous Al₂O₃ by −0.1 and +0.7 eV, the second of which had rebuilt the small cell's glass, and two at an interface by up to 0.06 eV. A harder search, from other random starts, agreed within 0.02 eV in 22 of 23 sampled cases, and lowered one O vacancy in a glass by 1.4 eV (23%). Both used only PET-MAD. Further starts from another learned potential lowered 5 of 50 cases by over 0.1 eV, by a median of 0.4 eV (19%) and up to 4.8, and the method says whether this case had those. No search annealed, so a lower form can still be missed, above all in a glass.", "notes": ["In r²SCAN the bonding also changed over 5 Å from the defect (O178–Hf205 and Hf185–O279), which is particular to this model, and the bands' shifts include that dipole."], "conventions": "A formation energy exchanges atoms with Si and hcp Hf. A solid element has its r²SCAN structure and no spin, and a hybrid's energy for a metal is a doubtful zero. Edges and peaks count from the Fermi level, and the near atoms' places from the defect, with z rising through the oxide from interface 1 to 2. The barrier runs from the Fermi level to the oxide's conduction edge. The bands' shift fades towards a far electrode because the two are shorted. The barrier's shift follows that of the bands back to the nearer interface, and a positive one raises the electrode's effective work function. A peak is one in the density of Kohn–Sham states on the oxide's atoms near the defect, between −5 and +2.8 eV, and isn't a charge transition level. An orbital of both spins that lay wholly on those atoms would count as two states.", "the_site_in_the_clean_stack_in_r²SCAN": [{"atom": "Hf229", "bonds_angstrom": ["O 1.97", "O 2.10", "O 2.10", "N 2.17", "O 2.17", "O 2.19"], "bader_charge": 2.61}], "electron_barrier_of_the_clean_interface_eV": {"HSE06": 1.32, "LAK": 1.04, "r²SCAN": 1.04, "PBEsol": 0.93}, "agreement_of_the_functionals": {"formation_energy": "the same sign in all, with a spread of 0.12 eV, or 4% of its mean size", "shift_of_the_barrier": "the same sign in all, with a spread of 0.02 eV, or 20% of its mean size"}, "relaxed_structure": {"r²SCAN": {"bonds_angstrom": {"Si290": {"O144": 1.63, "O289": 1.64, "O182": 1.65, "O153": 1.66}}, "new_bonds_between_host_atoms_angstrom": {"O153–Hf224": 2.37, "Hf221–O276": 2.74, "O223–Hf224": 2.67}, "broken_bonds_angstrom": {"O153–Hf281": 3.43, "O178–Hf205": 3.18, "Hf185–O279": 3.04, "Hf221–O253": 3.26}, "largest_move_of_a_host_atom_angstrom": {"within 5 Å": 1.22, "beyond": 0.57}, "near_atoms_angstrom": {"Si290": [0.0, 0.0, 0.0], "O144": [-0.98, 0.95, -0.88], "O289": [1.12, -0.83, -0.87], "O182": [-1.0, -0.76, 1.07], "O153": [0.73, 0.98, 1.12], "O255": [1.56, -2.06, 1.38], "Hf224": [-1.29, 1.43, 2.28], "O150": [2.82, 1.67, -0.89], "Hf281": [3.29, -0.25, -0.8], "O278": [-0.47, -3.23, -1.04], "N121": [-0.84, -1.2, -3.12], "Hf266": [-1.54, 3.0, -0.78], "Ti124": [1.15, -0.8, -3.17], "Ti125": [-1.24, 0.83, -3.13], "N113": [0.83, 1.27, -3.17], "Hf161": [1.36, -3.27, -0.28], "O186": [-2.95, -1.85, -1.0]}}}, "other_minima_without_the_electronic_search": {"r²SCAN": [{"eV_higher": 1.0, "bonded_to": "three O and one N"}, {"eV_higher": 1.14, "bonded_to": "four O and one N"}]}, "electrons": {"HSE06": {"oxide_edges_nearest_the_defect_in_the_clean_stack_eV": {"valence": -4.26, "conduction": 1.29}, "those_edges_as_the_layer_of_defects_shifts_them_eV": {"valence": -4.24, "conduction": 1.31}, "peaks_that_it_adds_in_that_gap": "none found", "bader_electrons_gained_by_the_electrode": -0.08, "bader_charges": {"Si290": 3.3, "O144": -1.56, "O289": -1.59, "O182": -1.55, "O153": -1.56}, "their_changes_from_the_clean_stack": {"O144": -0.2, "O289": -0.19, "O182": -0.15, "O153": -0.24}, "spin_on_the_near_atoms_muB": 0.0, "shift_of_the_oxide's_bands_eV_by_distance_from_that_interface": {"5 Å": 0.02, "7 Å": -0.09, "10 Å": -0.1, "12 Å": -0.07, "14 Å": -0.07}}, "LAK": {"oxide_edges_nearest_the_defect_in_the_clean_stack_eV": {"valence": -3.57, "conduction": 1.01}, "those_edges_as_the_layer_of_defects_shifts_them_eV": {"valence": -3.54, "conduction": 1.04}, "peaks_that_it_adds_in_that_gap": "none found", "bader_electrons_gained_by_the_electrode": -0.09, "bader_charges": {"Si290": 3.35, "O144": -1.58, "O289": -1.6, "O182": -1.56, "O153": -1.57}, "their_changes_from_the_clean_stack": {"O144": -0.21, "O289": -0.2, "O182": -0.16, "O153": -0.25}, "spin_on_the_near_atoms_muB": 0.0, "shift_of_the_oxide's_bands_eV_by_distance_from_that_interface": {"5 Å": 0.03, "7 Å": -0.08, "10 Å": -0.09, "12 Å": -0.06, "14 Å": -0.07}}, "r²SCAN": {"oxide_edges_nearest_the_defect_in_the_clean_stack_eV": {"valence": -3.42, "conduction": 1.02}, "those_edges_as_the_layer_of_defects_shifts_them_eV": {"valence": -3.4, "conduction": 1.05}, "peaks_that_it_adds_in_that_gap": "none found", "bader_electrons_gained_by_the_electrode": -0.08, "bader_charges": {"Si290": 3.32, "O144": -1.56, "O289": -1.58, "O182": -1.54, "O153": -1.55}, "their_changes_from_the_clean_stack": {"O144": -0.21, "O289": -0.21, "O182": -0.16, "O153": -0.26}, "spin_on_the_near_atoms_muB": 0.0, "shift_of_the_oxide's_bands_eV_by_distance_from_that_interface": {"5 Å": 0.02, "7 Å": -0.08, "10 Å": -0.09, "12 Å": -0.06, "14 Å": -0.07}}, "PBEsol": {"oxide_edges_nearest_the_defect_in_the_clean_stack_eV": {"valence": -2.99, "conduction": 0.91}, "those_edges_as_the_layer_of_defects_shifts_them_eV": {"valence": -2.96, "conduction": 0.93}, "peaks_that_it_adds_in_that_gap": "none found", "bader_electrons_gained_by_the_electrode": -0.09, "bader_charges": {"Si290": 3.22, "O144": -1.5, "O289": -1.53, "O182": -1.49, "O153": -1.5}, "their_changes_from_the_clean_stack": {"O144": -0.22, "O289": -0.21, "O182": -0.16, "O153": -0.26}, "spin_on_the_near_atoms_muB": 0.0, "shift_of_the_oxide's_bands_eV_by_distance_from_that_interface": {"5 Å": 0.02, "7 Å": -0.07, "10 Å": -0.08, "12 Å": -0.06, "14 Å": -0.06}}}, "run_times": ["search of the defect's forms with the learned potential PET-MAD (289 atoms): 154 s on 16 vCPUs (Intel Xeon).", "relaxation with r²SCAN, 8 runs (289 atoms): 139 to 3,348 s each on 16 vCPUs (AMD EPYC, Intel Xeon, Intel Xeon 6975P-C).", "single point with r²SCAN, 4 runs (289 atoms): 343 to 1,921 s each on 32 vCPUs (AMD EPYC, AMD EPYC 9755).", "relaxations with a learned potential, and not DFT (289 atoms): 13 s on one shared H100.", "single point with HSE06 (289 atoms): 304 s on one H200.", "run in the DFT code that needed a larger machine (289 atoms): 1,485 s on 60 vCPUs (AMD EPYC).", "single point with HSE06 (289 atoms): 620 s on one H100.", "single point with LAK, 2 runs (289 atoms): 721 to 2,379 s each on 32 vCPUs (AMD EPYC, AMD EPYC 9755).", "single point with PBEsol, 2 runs (289 atoms): 436 to 1,289 s each on 32 vCPUs (AMD EPYC)."]}